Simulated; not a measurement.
{"formula": "Ti3VN4", "space_group": "Pm-3m", "property": "vacancy", "of": {"defect": "V vacancy", "charge": 0}, "method": {"name": "r²SCAN supercell, relaxed in a fixed cell", "program": "dft", "known_error": "In 25 pure metals the vacancy's energy was 0.3 eV from the measured one on average and up to 1.1 eV off; no alloy or metallic compound was checked, and of magnetic compounds only two oxides, whose O vacancies were 0.3 and 0.9 eV too high."}, "notes": ["It is in an antiferromagnetic supercell of 96 atoms that repeats every 10.3 Å.", "In the compound the chemical potential of V is at most its element's, and wherever it is lower, the vacancy costs less by as much.", "The remaining notes are on the crystal's structure and ground state.", "r²SCAN can give a metal moments that are too large, or that the real one lacks, and can choose the wrong order."], "structure": {"cell": {"a": 4.22}, "sites": [["Ti", "3c", 0, 0.5, 0.5], ["V", "1a", 0, 0, 0], ["N", "1b", 0.5, 0.5, 0.5], ["N", "3d", 0.5, 0, 0]], "relaxed_in": "r²SCAN", "starting_structure": "an ordered model of a disordered alloy, made by putting other elements into a structure from the Materials Project or the Crystallography Open Database and relaxing it with the learned potential PET-OMat"}, "values": {"formation_energy_with_its_atom_put_in_its_element_eV": 1.82, "the_same_with_no_atom_moved_eV": 2.61, "element_as": "bcc V (space group Im-3m)", "change_of_net_moment_muB": 2.2}, "ground_state": {"method": "r²SCAN", "program": "dft", "energy_above_hull_meV_per_atom": 1, "magnetic_order": "antiferromagnetic"}, "notes_on_the_results": {"notes": ["Relaxing moves the nearest atoms: 6 N by 0.06 Å outwards on average.", "A learned potential (PET-OMat) gave DFT its first guess, and found no other low minimum by pushing the atoms around this vacancy."]}, "run_times": {"this_property": ["The learned potential PET-OMat, relaxations of a supercell with a vacancy (95 atoms, 1 defect position): 48 s on 16 vCPUs (Intel Xeon).", "r²SCAN relaxation in a fixed cell, 2 runs (3×3×3 k-mesh, spin-polarised): 99 s (96 atoms, 4 steps) and 1.9 min (95 atoms, 5 steps) on 16 vCPUs (AMD EPYC).", "r²SCAN single point, 3 runs (spin-polarised): from 35 s (16 atoms, 1,152 k-points) to 6.7 min (95 atoms, 192 k-points) on 16 vCPUs (AMD EPYC), summing to 8.0 min.", "r²SCAN single point (16 atoms, 162 k-points, spin-polarised): 24 s on 4 vCPUs (AMD EPYC).", "Together these used 3.3 vCPU-hours.", "Its runs, timed or not, include those on the perfect crystal, but not any shared ones behind its element's energy."]}}